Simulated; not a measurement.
{"formula": "Pd12Cu3Ag", "space_group": "P4/mmm", "property": "electric field gradients and quadrupole couplings", "method": {"name": "r²SCAN", "program": "our DFT code", "known_error": "In our tests on 74 crystals, 83 quadrupole couplings of various elements lay typically 10% from the measured ones, and within 25% four times in five, though small ones can be far off."}, "notes": ["The gradients are for atoms at rest. Vzz is the tensor's principal value of largest size. A coupling is the size of eQVzz/h, for the isotope's tabulated quadrupole moment Q (Stone, IAEA, INDC(NDS)-0833, 2021). A site's number counts its element's sites in the structure's order."], "caution": "Some of these results are doubtful; see the notes after them.", "structure": {"cell": {"a": 3.872, "c": 15.426}, "sites": [["Pd", "1a", 0, 0, 0], ["Pd", "1b", 0, 0, 0.5], ["Pd", "2g", 0, 0, 0.2453], ["Pd", "4i", 0, 0.5, 0.1227], ["Pd", "4i", 0, 0.5, 0.3678], ["Cu", "1c", 0.5, 0.5, 0], ["Cu", "2h", 0.5, 0.5, 0.2455], ["Ag", "1d", 0.5, 0.5, 0.5]], "relaxed_in": "r²SCAN", "starting_structure": "a calculated one from the Alexandria database"}, "values": {"sites": {"Pd1": {"Vzz_1e21_V_per_m2": 1.41, "asymmetry": 0.0, "isotope": "105Pd", "quadrupole_coupling_size_MHz": 22.5, "highest_NQR_line_MHz": 6.75}, "Pd2": {"Vzz_1e21_V_per_m2": 2.55, "asymmetry": 0.0, "isotope": "105Pd", "quadrupole_coupling_size_MHz": 40.7, "highest_NQR_line_MHz": 12.2}, "Pd3": {"Vzz_1e21_V_per_m2": 1.48, "asymmetry": 0.0, "isotope": "105Pd", "quadrupole_coupling_size_MHz": 23.7, "highest_NQR_line_MHz": 7.1}, "Pd4": {"Vzz_1e21_V_per_m2": 1.37, "asymmetry": 0.68, "isotope": "105Pd", "quadrupole_coupling_size_MHz": 21.9, "highest_NQR_line_MHz": 6.11}, "Pd5": {"Vzz_1e21_V_per_m2": 1.83, "asymmetry": 0.34, "isotope": "105Pd", "quadrupole_coupling_size_MHz": 29.2, "highest_NQR_line_MHz": 8.58}, "Cu1": {"Vzz_1e21_V_per_m2": -0.08, "asymmetry": 0.0, "Vzz_axis": "along c", "isotope": "63Cu", "quadrupole_coupling_size_MHz": 0.415, "highest_NQR_line_MHz": 0.207}, "Cu2": {"Vzz_1e21_V_per_m2": -0.13, "asymmetry": 0.0, "Vzz_axis": "along c", "isotope": "63Cu", "quadrupole_coupling_size_MHz": 0.687, "highest_NQR_line_MHz": 0.344}, "Ag": {"Vzz_1e21_V_per_m2": 0.43, "asymmetry": 0.0}}}, "ground_state": {"method": "r²SCAN", "program": "our DFT code", "energy_above_hull_meV_per_atom": 5, "magnetic_order": "none"}, "notes_on_the_results": {"notes": ["At Cu2, a coarser mesh of k-points changes the gradient by 5%.", "By Löwdin's projections, Cu1's d orbitals hold 9.78 electrons, and dxy + dx²−y² − (dxz + dyz)/2 − dz² is 0.00, with z along the axis of Vzz; Cu2's d orbitals hold 9.78 electrons, and dxy + dx²−y² − (dxz + dyz)/2 − dz² is 0.00, with z along the axis of Vzz. These counts move charge from anions to cations, so they compare only between sites with like neighbours, and to about 0.03 electron. A positive imbalance makes Vzz more positive, but uneven p orbitals, which aren't counted, often outweigh it.", "The gradient at Pd1, Pd2, Pd3, Pd4 and Pd5 is what is left of large parts that cancel. In our repeats of gradients over 0.3 × 10²¹ V/m² that passed our other checks, our DFT code's and VASP's sizes differed by over a quarter at 3 of 36 sites of Pd and 12 of 55 of Pt.", "At Pd1, Pd2, Pd3, Pd4, Pd5 and Ag, a coarser mesh of k-points may change the gradient by up to a quarter, or by 0.04 × 10²¹ V/m² where it is small."]}, "run_times": {"this_property": ["Our DFT code, r²SCAN single point with electric field gradients (16 atoms, 864 k-points): 18 s on 16 vCPUs (AMD EPYC).", "Our DFT code, r²SCAN single point with electric field gradients (16 atoms, 392 k-points): 1.7 min on 4 vCPUs (Intel Xeon).", "Our DFT code, r²SCAN single point (16 atoms, 864 k-points): 27 s on 16 vCPUs (AMD EPYC).", "Together these used 19 vCPU-minutes."]}}